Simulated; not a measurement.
{"material": "amorphous Hf₅₇Si₂₄Mg₁₉ oxide", "family": "amorphous high-κ oxides", "design": {"base": "Hf", "second": "Si", "second_percent": 24, "third": "Mg", "third_percent": 19, "fourth": null, "fourth_percent": 0, "nitrogen": 0}, "nominal_atomic_percent": {"Hf": 20.28, "Mg": 6.76, "O": 64.41, "Si": 8.54}, "method": "One cell of this glass, which learned potentials quenched from the melt and DFT then relaxed. One cell's values scatter about the glass's. Springs kept the hot anions from pairing. So fast a quench leaves more disorder than a real glass has, and the composition may really crystallise or unmix. VASP then calculated the cells in r²SCAN+rVV10 at one k-point, without spin. A learned potential proposes how the ions follow a strain or a field, and directions in which it slides are pinned. That can leave one cell's modulus a fifth too high. The moduli are Voigt's averages, an upper bound. Neighbours are counted within 1.32 times the cation's usual distance to its three nearest anions, and their means are over the cations. The mean bond length averages each kind of bond's median. The formation energy is from the elements' crystals and molecules, with no correction. The electrons' responses are plain r²SCAN's. The spectrum is of independent electrons on a finer mesh, with the empty bands raised by HSE06's shift. Tauc's line is fitted where α is 30,000 to 200,000 per cm, and no gap is given where it ends well below the cells' lowest transitions. The index is at 633 nm, from ε∞ in a finite field, with that spectrum's dispersion.", "check_against_measurements": {"summary": "Against measurements on dense films and bulk glasses of oxides and oxynitrides, this method's mean error, and its root-mean-square error in a change, were: density 1% low and 5% (45 cases); Young's modulus 18% low and 21% (29 cases); index 1% high and 3% (34 cases); dielectric constant κ 3% low and 37% (76 cases); Tauc gap 13% low and 23% (31 cases, and 1 with no value). Over amorphous materials of all sorts, they were 1% high and 2% for 50 bond lengths, and 1% high and 13% for 53 coordination numbers. No formation energy or thermal conductivity was compared.", "properties": {"density": {"bar": "met", "least_change_taken_as_resolved": "12%"}, "Young's modulus": {"bar": "missed, with an error in a change of 21% (23% among films), against a bar of 11% and 64% for predicting no change", "least_change_taken_as_resolved": "26%"}, "refractive index": {"bar": "missed, with an error in a change of 4.1% among films, against a bar of 3.5% and 19% for predicting no change", "least_change_taken_as_resolved": "7%"}, "dielectric constant κ": {"bar": "missed, with an error in a change of 37% (45% among films), against a bar of 15% and 90% for predicting no change", "least_change_taken_as_resolved": "57%"}, "Tauc gap": {"bar": "missed, with an error in a change of 23%, against a bar of 9% and 39% for predicting no change", "least_change_taken_as_resolved": "26%"}, "mean bond length": {"bar": "missed, with an error in a change of 2.7% among films, against a bar of 2% and 22% for predicting no change", "least_change_taken_as_resolved": "4%"}, "mean coordination number": {"bar": "missed, with an error in a change of 13% (15% among films), against a bar of 10% and 69% for predicting no change", "least_change_taken_as_resolved": "17%"}}}, "atoms_in_the_cell": {"Hf": 21, "Mg": 7, "O": 65, "Si": 8}, "density_g_per_cm3": 6.91, "youngs_modulus_gpa": 122.441, "mean_coordination": 5.5, "mean_bond_length_angstrom": 2.006, "formation_energy_ev_per_atom": -3.419, "bulk_modulus_gpa": 115.378, "shear_modulus_gpa": 46.27, "failures": [], "structure_from_the_learned_potential": {"cubic_cell_side_angstrom": 10.772, "positions_angstrom": {"Hf": [[1.301, 3.292, 6.537], [4.838, 6.64, 10.268], [3.928, 3.174, 9.288], [8.865, 4.905, 6.579], [0.202, 5.852, 4.083], [4.308, 5.588, 6.936], [4.153, 10.316, 9.64], [7.324, 10.681, 4.999], [0.884, 9.709, 8.044], [0.655, 3.501, 9.669], [2.008, 9.272, 4.235], [7.734, 9.725, 8.504], [4.983, 9.632, 2.386], [4.24, 6.441, 3.001], [3.473, 1.774, 1.296], [10.506, 8.521, 1.291], [1.753, 5.578, 0.974], [6.522, 2.231, 7.254], [4.372, 9.372, 6.678], [4.08, 1.452, 4.424], [6.226, 3.896, 1.473]], "Mg": [[7.082, 7.604, 5.552], [7.383, 7.356, 0.971], [7.977, 0.113, 1.476], [9.539, 5.708, 10.114], [7.407, 5.181, 3.966], [9.519, 1.702, 7.937], [2.812, 4.144, 4.123]], "O": [[5.571, 1.627, 9.186], [5.783, 1.359, 5.505], [1.139, 7.822, 7.803], [7.907, 2.233, 8.941], [0.585, 9.902, 5.818], [7.166, 2.058, 0.809], [4.826, 2.46, 2.819], [9.654, 3.822, 0.127], [1.299, 1.029, 1.26], [1.034, 9.88, 10.107], [5.703, 5.052, 2.977], [10.419, 3.731, 7.786], [4.698, 3.19, 0.371], [8.089, 3.068, 6.493], [5.943, 9.214, 5.444], [10.772, 1.525, 9.678], [7.367, 10.718, 10.258], [6.556, 10.674, 3.088], [3.88, 7.535, 6.774], [2.241, 2.686, 2.81], [5.466, 7.83, 1.608], [3.162, 1.307, 10.076], [5.023, 3.595, 7.507], [4.772, 0.018, 0.783], [7.097, 5.685, 5.977], [9.852, 10.561, 0.807], [3.343, 10.48, 5.352], [9.276, 7.187, 0.46], [1.311, 7.45, 0.925], [10.541, 6.165, 6.29], [0.887, 0.936, 4.035], [9.173, 0.682, 4.771], [2.146, 3.53, 0.251], [2.17, 3.043, 8.322], [3.978, 8.406, 10.055], [0.692, 5.455, 9.966], [5.56, 9.881, 8.238], [2.183, 5.412, 6.905], [8.132, 4.145, 2.298], [10.207, 2.464, 2.397], [8.34, 8.993, 2.063], [0.204, 1.525, 6.534], [8.416, 5.765, 8.511], [1.519, 7.396, 5.105], [9.237, 4.982, 4.576], [6.465, 5.531, 0.3], [3.8, 5.23, 9.197], [7.353, 7.081, 3.543], [8.457, 8.951, 4.818], [3.032, 2.708, 5.521], [3.741, 8.36, 3.538], [0.949, 4.123, 4.794], [7.105, 7.927, 9.771], [2.27, 5.723, 3.052], [3.425, 0.184, 2.896], [0.857, 9.407, 2.765], [9.997, 7.46, 3.183], [3.762, 5.887, 1.061], [9.684, 10.183, 8.281], [7.73, 8.021, 7.375], [4.152, 5.483, 4.935], [5.772, 6.375, 8.292], [2.878, 10.19, 7.994], [10.756, 4.989, 2.148], [7.558, 0.361, 7.052]], "Si": [[8.547, 8.148, 3.428], [9.624, 3.861, 1.747], [6.989, 1.533, 10.072], [0.341, 0.405, 0.022], [1.253, 6.742, 6.62], [7.273, 6.913, 8.486], [0.882, 1.814, 2.671], [10.675, 0.524, 5.276]]}}, "structure_relaxed_by_dft": {"cubic_cell_side_angstrom": 10.759, "positions_angstrom": {"Hf": [[1.314, 3.303, 6.523], [4.851, 6.64, 10.27], [3.925, 3.185, 9.266], [8.864, 4.897, 6.572], [0.206, 5.861, 4.076], [4.315, 5.574, 6.931], [4.162, 10.325, 9.622], [7.312, 10.67, 4.991], [0.883, 9.703, 8.04], [0.658, 3.505, 9.646], [2.003, 9.292, 4.217], [7.722, 9.704, 8.489], [4.964, 9.616, 2.372], [4.226, 6.439, 2.999], [3.474, 1.775, 1.28], [10.521, 8.53, 1.244], [1.747, 5.565, 0.969], [6.518, 2.221, 7.247], [4.368, 9.358, 6.67], [4.076, 1.454, 4.414], [6.205, 3.875, 1.492]], "Mg": [[7.083, 7.593, 5.534], [7.379, 7.348, 0.991], [7.958, 0.12, 1.479], [9.5, 5.678, 10.122], [7.395, 5.172, 3.963], [9.51, 1.722, 7.926], [2.805, 4.143, 4.117]], "O": [[5.556, 1.605, 9.177], [5.782, 1.37, 5.492], [1.147, 7.818, 7.804], [7.896, 2.223, 8.936], [0.593, 9.887, 5.827], [7.147, 2.042, 0.818], [4.835, 2.463, 2.808], [9.646, 3.783, 0.135], [1.297, 1.04, 1.253], [0.999, 9.845, 10.126], [5.693, 5.054, 2.977], [10.401, 3.731, 7.769], [4.696, 3.188, 0.359], [8.09, 3.054, 6.492], [5.94, 9.199, 5.431], [0.015, 1.52, 9.646], [7.346, 10.686, 10.246], [6.53, 10.661, 3.08], [3.871, 7.521, 6.774], [2.252, 2.676, 2.821], [5.461, 7.813, 1.605], [3.143, 1.31, 10.055], [5.018, 3.584, 7.494], [4.762, 0.033, 0.782], [7.077, 5.675, 5.975], [9.82, 10.587, 0.817], [3.345, 10.479, 5.349], [9.27, 7.185, 0.455], [1.335, 7.449, 0.915], [10.534, 6.16, 6.286], [0.907, 0.907, 4.037], [9.166, 0.679, 4.76], [2.14, 3.529, 0.257], [2.171, 3.039, 8.309], [4.003, 8.415, 10.051], [0.664, 5.45, 9.959], [5.563, 9.873, 8.211], [2.183, 5.398, 6.896], [8.118, 4.123, 2.302], [10.196, 2.451, 2.43], [8.329, 8.994, 2.055], [0.213, 1.528, 6.53], [8.405, 5.747, 8.501], [1.519, 7.402, 5.098], [9.224, 4.987, 4.573], [6.464, 5.518, 0.311], [3.792, 5.227, 9.189], [7.357, 7.072, 3.531], [8.457, 8.944, 4.813], [3.038, 2.71, 5.52], [3.724, 8.357, 3.524], [0.945, 4.119, 4.78], [7.076, 7.898, 9.768], [2.255, 5.722, 3.046], [3.411, 0.179, 2.892], [0.84, 9.401, 2.744], [9.997, 7.447, 3.159], [3.756, 5.881, 1.061], [9.669, 10.177, 8.268], [7.719, 8.005, 7.364], [4.133, 5.487, 4.925], [5.758, 6.355, 8.282], [2.872, 10.18, 7.987], [10.739, 4.976, 2.146], [7.54, 0.35, 7.036]], "Si": [[8.553, 8.147, 3.416], [9.614, 3.838, 1.757], [6.976, 1.518, 10.066], [0.327, 0.418, 0.024], [1.262, 6.741, 6.615], [7.26, 6.893, 8.474], [0.889, 1.805, 2.679], [10.665, 0.521, 5.28]]}}, "run_times": ["melt and quench on the learned potential PET-MAD-S 1.6 (with VASP's single points, to correct its pressure), 6 runs (98 to 101 atoms): 4,608 to 4,715 s each on 4 vCPUs (AMD EPYC).", "r²SCAN+rVV10 relaxation in VASP, 6 runs (98 to 101 atoms): 288 to 470 s each on 16 vCPUs (AMD EPYC, Intel Xeon).", "r²SCAN response to a field in VASP, 4 runs (98 to 101 atoms): 1,195 to 1,464 s each on 16 vCPUs (AMD EPYC).", "r²SCAN+rVV10 force constants in VASP, 4 runs (98 to 101 atoms): 460 to 726 s each on 16 vCPUs (AMD EPYC, Intel Xeon).", "r²SCAN+rVV10 elastic constants in VASP, 6 runs (98 to 101 atoms): 658 to 1,280 s each on 16 vCPUs (AMD EPYC, Intel Xeon).", "HSE06 levels in VASP, 4 runs (98 to 101 atoms): 162 to 203 s each on 16 vCPUs (AMD EPYC).", "r²SCAN optical spectrum in VASP, 4 runs (98 to 101 atoms): 353 to 685 s each on 16 vCPUs (AMD EPYC, Intel Xeon).", "r²SCAN response to a field in VASP (again, by damped steps, as the Born charges had missed their sum rule) (98 atoms): 2,490 s on 16 vCPUs (AMD EPYC)."]}